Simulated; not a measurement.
{"formula": "Li3TaO4", "space_group": "P2/c", "property": "band gap", "method": {"name": "HSE06, without phonons or spin–orbit coupling, but for the values that name the coupling", "program": "dft"}, "notes": ["HSE06's band edges were sought on its k-mesh, at points where the ground state's bands lie at or near their edges, and where its own levels pointed to a narrower gap. So a place that symmetry doesn't fix is usually taken from those bands, and is only rough.", "The change that spin–orbit coupling makes to the gap is from HSE06 made self-consistent with it.", "Coordinates of k are in the reciprocal axes of the conventional cell."], "structure": {"cell": {"a": 6.007, "b": 5.983, "c": 12.771, "beta": 103.52}, "sites": [["Li", "2e", 0, 0.109, 0.25], ["Li", "2e", 0, 0.6668, 0.25], ["Li", "2f", 0.5, 0.6199, 0.25], ["Li", "4g", 0.1249, 0.1253, 0.5828], ["Li", "4g", 0.1739, 0.3767, 0.0915], ["Li", "4g", 0.3248, 0.125, 0.9245], ["Ta", "2f", 0.5, 0.0903, 0.25], ["Ta", "4g", 0.3008, 0.3773, 0.4164], ["O", "4g", 0.0928, 0.386, 0.9119], ["O", "4g", 0.0964, 0.1393, 0.4207], ["O", "4g", 0.2595, 0.1136, 0.7451], ["O", "4g", 0.2711, 0.3612, 0.2583], ["O", "4g", 0.4291, 0.3878, 0.5746], ["O", "4g", 0.4352, 0.1413, 0.0919]], "relaxed_in": "r²SCAN", "starting_structure": "a calculated one from the Materials Project"}, "values": {"band_gap_eV": 6.23, "gap_type": "indirect", "valence_top_at": "near k = (0.42, 0, −0.08)", "conduction_bottom_at": "near k = (0.14, 0.14, 0.37)", "least_direct_gap_eV": 6.32, "least_direct_gap_at": "near k = (0.1, 0.1, −0.46)", "band_gap_with_spin_orbit_eV": 6.2, "least_direct_gap_with_spin_orbit_eV": 6.29}, "measured": ["Measured on Li3TaO4 (alloy, Fm-3m): band gap 4.65 eV.", "Measured on Li3TaO4 (alloy, Fm-3m): smallest direct gap 4.95 eV (diffuse reflectance)."], "ground_state": {"method": "r²SCAN", "program": "dft", "energy_above_hull_meV_per_atom": 0, "band_gap_eV": 5.13, "band_gap_with_spin_orbit_eV": 5.09, "magnetic_order": "none"}, "notes_on_the_results": {"on_the_method": {"known_error": "In our tests on 35 oxides of early transition metals to which it gave over 4 eV, HSE06's gap was always wider than the measured one, mostly an edge of absorption, by 1.0 eV on average."}}, "run_times": {"this_property": ["HSE06 single point with band energies, 2 runs (48 atoms, 12 k-points): 36 s (bands at 4 k-points) and 41 s (bands at 3 k-points) on 16 vCPUs (AMD EPYC).", "HSE06+SOC single point with band energies (48 atoms, 12 k-points, bands at 3 k-points): 10 min on 8 vCPUs (AMD EPYC).", "Together these used 1.7 vCPU-hours."]}}